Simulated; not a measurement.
{"formula": "GeSi3", "space_group": "P-4m2", "property": "a dopant's or impurity's charge states, levels and formation energy", "of": {"defect": "Sc on Ge's site"}, "series": ["Guests on Ge's site in GeSi3 (P-4m2)", "Sc on Ge's site in different crystals"], "results": {"r²SCAN": {"method": {"name": "r²SCAN supercell at one k-point, searched from several starting structures in PBEsol, corrected for its size, and set against HSE06's band edges, with the energies of the states that are stable or nearly so from a larger supercell of 96 atoms at four k-points", "program": "VASP 6.6.1 for the supercells and the alignment of the band edges, and our DFT code for the host's permittivities, gap in HSE06 and competing phases, with our own scripts for the search, the relaxations and the size correction", "known_error": "As it's run here, 23 levels of single acceptors were 0.20 eV from measured ones on average, or 48% of their mean depth, and mostly too deep. It gave no value for 1 more, which may be the harder ones. For impurities of all sorts it missed our pass mark in Ge, since it lacked over a fifth of the levels and it often mistook the change from one guest to another: 29 levels were 24% of the gap off on average, and mostly too high. The tests of the method as it's run here weren't blind: the calculation, and our rules for which values count, were refined after results on those cases had been seen, though nothing was fitted to them. With earlier builds and no larger supercell, a blind test missed our pass mark on 15 acceptors, whose depths were 0.20 eV from measured ones on average (75% of the mean depth), and mostly too large. Formation energies were checked only for 8 interstitial 3d metals in Si, and were 0.43 eV (16%) from measured ones on average, and mostly too low.", "formation_energies": "They are VASP's, all lowered by 0.02 eV, which is our DFT code's difference from it on single points at a charge of −1, each with its own elements. That is because VASP's PAW files here are lighter."}, "values": {"host_band_gap_in_HSE06_eV": 0.92, "stable_charges": [1, 0, -1], "transition_levels": [{"charges": "+1/0", "above_valence_band_eV": 0.18, "below_conduction_band_eV": 0.75}, {"charges": "0/-1", "above_valence_band_eV": 0.35, "below_conduction_band_eV": 0.57}], "formation_energy_with_fermi_level_at_valence_band_top_eV": {"+1": 3.78, "0": 3.96, "-1": 4.31}, "formation_energy_with_fermi_level_in_mid_gap_eV": 3.85, "growth_for_these_energies": {"favours_the_defect": "most", "chemical_potentials_from_elements_at_0_K_eV": {"Sc": -1.79, "Ge": 0.0}, "in_equilibrium_with": ["the phases into which the crystal would decompose, in its place", "elemental Ge", "solid ScGe from the Materials Project"]}, "unpaired_electrons": {"+1": 0, "0": 1, "-1": 0}, "capture_of_a_carrier": {"check_of_the_relaxation_energy": {"method": "r²SCAN in VASP, on its own structures, corrected for each cell's size", "in_the_first_supercell_at_one_k_point_eV": 0.19, "in_96_atoms_with_four_k_points_eV": 0.19}, "charge_before": 0, "captures": "electron", "zero_phonon_line_eV": 0.57, "relaxation_energy_eV": 0.19, "mean_phonon_energy_meV": 26, "huang_rhys_factor": 7.3, "classical_barrier_to_nonradiative_capture_eV": 0.19, "emission_peak_if_radiative_eV": 0.38, "emission_width_at_300_K_eV": 0.24}}, "bader_charges": {"method": "Bader's partition of r²SCAN's density in our DFT code, on VASP's structures and spins, in units of e. They are usually much smaller than formal charges.", "doubt": "For this defect, or for many in silicon, our DFT code warned of the partition, or left some electrons in basins without a nucleus. So all these charges may be far off.", "by_the_cell's_charge": {"+1": {"guest": 1.51, "atom_that_it_replaces": -0.37, "nearest_neighbours": [{"element": "Ge", "count": 1, "mean_charge": -0.51, "in_the_perfect_crystal": -0.37}, {"element": "Si", "count": 5, "mean_charge": -0.25, "in_the_perfect_crystal": 0.11}]}, "0": {"guest": 1.51, "atom_that_it_replaces": -0.37, "nearest_neighbours": [{"element": "Si", "count": 4, "mean_charge": -0.27, "in_the_perfect_crystal": 0.16}]}, "−1": {"guest": 1.52, "atom_that_it_replaces": -0.37, "nearest_neighbours": [{"element": "Si", "count": 4, "mean_charge": -0.25, "in_the_perfect_crystal": 0.16}]}}}, "second_code": {"method": "Our DFT code repeated the stable states in r²SCAN as single points on VASP's structures and spins, with its own PAW files and its own energies of the elements. It then searched each for a lower electronic state, with the spin free and the atoms held. The structures, the band edges, any change in a larger supercell and any hydrogen-like estimate are taken from the first calculation, so those aren't checked.", "levels_above_valence_band": {"(+1/0)": {"VASP_eV": 0.18, "dft_eV": 0.2, "difference_as_percent_of_the_gap": 2.1}, "(0/−1)": {"VASP_eV": 0.35, "dft_eV": 0.35, "difference_as_percent_of_the_gap": -0.2}}, "formation_energy_from_the_elements_in_mid_gap": {"VASP_eV": 2.07, "dft_eV": 2.05, "difference_as_percent": -0.8}, "search_by_charge": {"+1": "It found no state more than 0.05 eV lower.", "0": "It found no state more than 0.05 eV lower.", "−1": "It found no state more than 0.05 eV lower."}}}, "HSE06": {"method": {"name": "HSE06 supercell at one k-point, with the atoms relaxed from where r²SCAN left them after a search in PBEsol, and corrected for its size, with r²SCAN's changes of energy in a larger supercell of 96 atoms at four k-points", "program": "Our DFT code, after the semilocal runs in VASP 6.6.1, with our own scripts for the search, the relaxations and the size correction", "known_error": "As it's run here, 22 levels of single acceptors were 0.12 eV from measured ones on average, or 29% of their mean depth. It gave no value for 2 more, which may be the harder ones. For impurities of all sorts it missed our pass mark in Ge, since it lacked over a fifth of the levels and it often mistook the change from one guest to another: 30 levels were 24% of the gap off on average, and mostly too high. The tests of the method as it's run here weren't blind: the calculation, and our rules for which values count, were refined after results on those cases had been seen, though nothing was fitted to them."}, "values": {"host_band_gap_eV": 0.91, "stable_charges": [1, 0, -1], "transition_levels": [{"charges": "+1/0", "above_valence_band_eV": 0.12, "below_conduction_band_eV": 0.79}, {"charges": "0/-1", "above_valence_band_eV": 0.25, "below_conduction_band_eV": 0.66}], "capture_of_a_carrier": {"check_of_the_relaxation_energy": {"method": "r²SCAN in VASP, on its own structures, corrected for each cell's size", "in_the_first_supercell_at_one_k_point_eV": 0.19, "in_96_atoms_with_four_k_points_eV": 0.19}, "charge_before": 0, "captures": "electron", "zero_phonon_line_eV": 0.66, "relaxation_energy_eV": 0.18, "mean_phonon_energy_meV": 27, "huang_rhys_factor": 6.8, "classical_barrier_to_nonradiative_capture_eV": 0.31, "emission_peak_if_radiative_eV": 0.48, "emission_width_at_300_K_eV": 0.24}}}, "DD-RSH-CAM": {"method": {"name": "DD-RSH-CAM supercell at one k-point, with the atoms relaxed from where r²SCAN left them after a search in PBEsol, and corrected for its size, with r²SCAN's changes of energy in a larger supercell of 96 atoms at four k-points", "program": "Our DFT code, after the semilocal runs in VASP 6.6.1, with our own scripts for the search, the relaxations and the size correction", "known_error": "As it's run here, 20 levels of single acceptors were 0.53 eV from measured ones on average, or 122% of their mean depth, and mostly too deep. We count that as a miss. It gave no value for 4 more, which may be the harder ones. For impurities of all sorts it missed our pass mark in Ge, since it lacked over a fifth of the levels and it often mistook the change from one guest to another: 30 levels were 23% of the gap off on average, and mostly too high. The tests of the method as it's run here weren't blind: the calculation, and our rules for which values count, were refined after results on those cases had been seen, though nothing was fitted to them."}, "values": {"host_band_gap_eV": 0.86, "stable_charges": [1, 0, -1], "transition_levels": [{"charges": "+1/0", "above_valence_band_eV": 0.19, "below_conduction_band_eV": 0.68}, {"charges": "0/-1", "above_valence_band_eV": 0.27, "below_conduction_band_eV": 0.59}], "capture_of_a_carrier": {"check_of_the_relaxation_energy": {"method": "r²SCAN in VASP, on its own structures, corrected for each cell's size", "in_the_first_supercell_at_one_k_point_eV": 0.19, "in_96_atoms_with_four_k_points_eV": 0.19}, "charge_before": 0, "captures": "electron", "zero_phonon_line_eV": 0.59, "relaxation_energy_eV": 0.17, "mean_phonon_energy_meV": 26, "huang_rhys_factor": 6.4, "classical_barrier_to_nonradiative_capture_eV": 0.26, "emission_peak_if_radiative_eV": 0.42, "emission_width_at_300_K_eV": 0.23}}}}, "agreement": "The functionals r²SCAN, HSE06 and DD-RSH-CAM agree that this defect can turn positive (a donor level) or negative (an acceptor level), and that it is stable at a charge of +1, 0 and −1. A level counts here however deep it is, and needn't dope the crystal. Of the levels that can be compared, (0/−1) differs most: r²SCAN, HSE06 and DD-RSH-CAM put it 38%, 27% and 31% of the way up their gaps, and differ by 11% of the gap. These results aren't independent: the hybrids start from r²SCAN's structures and spins, or from each other's, and try no other charge, and r²SCAN takes HSE06's band edges.", "formation_energy_from_the_elements_in_mid_gap": {"about": "The guest comes from its element at 0 K, and any atom that it replaces returns to its own, so no compound limits their chemical potentials. The Fermi level is in the middle of HSE06's gap, and each method has its own lowest charge there. The elements have r²SCAN's structures and magnetic orders in each method, but for weak moments and moves worth under 0.05 eV, and any change that r²SCAN found in a larger supercell is added in each. Unless it's noted otherwise, the r²SCAN and rev-vdW-DF2 values are VASP's, shifted by our DFT code's difference from it on single points in r²SCAN. The HSE06 value comes from the same code and supercells as its levels, with no dispersion forces. The rev-vdW-DF2 value comes from single points in VASP on r²SCAN's structures and spins, at each charge within 0.5 eV of the lowest in r²SCAN. HSE06's and rev-vdW-DF2's formation energies haven't been checked against measurements. HSE06's value rests on elemental Sc, and a hybrid is poorly suited to a metal with partly filled d bands.", "r²SCAN": {"program": "VASP, shifted towards our DFT code", "charge": -1, "energy_eV": 2.05}, "HSE06": {"program": "our DFT code", "charge": -1, "energy_eV": 2.05, "by_charge_with_fermi_level_at_valence_band_top_eV": {"+1": 2.13, "0": 2.25, "−1": 2.5}}, "rev-vdW-DF2": {"program": "VASP, shifted towards our DFT code", "charge": -1, "energy_eV": 2.08}, "agreement": {"on_the_sign": "they agree", "spread_eV": 0.03, "spread_as_percent_of_the_mean_size": 1}}, "explaining_quantities": {"about": "These are for the first supercell, and the charges that came out stable, except those whose energy is only an estimate. Each functional relaxes from the last one's structure, and stops once it's predicted to gain under 8 meV more (16 in r²SCAN, after its first step), so distances may be a few hundredths of an Å off its own minimum, or still the last one's. One k-point can split bonds that should be equal, by as much as 6% for a soft centre in a narrow gap, and so a splitting of that size doesn't show a real distortion. A guest's move off its site may be false too. Orbitals are Kohn–Sham ones at the supercell's one k-point, which misses the band edges, and count from that functional's own valence-band top with no correction for the cell's charge, so they aren't transition levels. The nearest atoms needn't all be bonded.", "host_band_edges_on_r²SCAN's_structure_with_the_mean_potentials_aligned": {"r²SCAN": {"valence_band_top_eV": 0.0, "conduction_band_bottom_eV": 0.57}, "HSE06": {"valence_band_top_eV": -0.23, "conduction_band_bottom_eV": 0.69}}, "host_static_permittivity_in_r²SCAN_principal_values": [12.4, 12.4, 12.4], "r²SCAN": {"moments_and_shares": "within VASP's atomic spheres", "nearest_atoms_of_the_replaced_atom_Å": {"Si": [2.39, 2.39, 2.4, 2.4]}, "by_charge": {"+1": {"nearest_atoms_Å": {"Si": [2.56, 2.58, 2.6, 2.74, 2.84, 3.15], "Ge": [2.75]}, "guest_off_its_site_Å": 1.65, "largest_move_of_a_host_atom_Å": 0.34, "the_cell's_moment_μB": 0, "highest_filled_orbital": {"eV": -0.28, "percent_on_the_guest": 15}, "lowest_empty_orbital": {"eV": 0.51, "percent_on_the_guest": 8}}, "0": {"nearest_atoms_Å": {"Si": [2.6, 2.62, 2.64, 2.66]}, "guest_off_its_site_Å": 0.38, "largest_move_of_a_host_atom_Å": 0.52, "the_cell's_moment_μB": 1, "moment_on_the_guest_μB": 0.19, "highest_filled_orbital": {"eV": -0.09, "percent_on_the_guest": 23}, "lowest_empty_orbital": {"eV": 0.29, "percent_on_the_guest": 27}}, "-1": {"nearest_atoms_Å": {"Si": [2.59, 2.59, 2.6, 2.61]}, "guest_off_its_site_Å": 0.09, "largest_move_of_a_host_atom_Å": 0.27, "the_cell's_moment_μB": 0, "highest_filled_orbital": {"eV": 0.03, "percent_on_the_guest": 27}, "lowest_empty_orbital": {"eV": 1.1, "percent_on_the_guest": 20}}}}, "HSE06": {"moments_and_shares": "Hirshfeld's and Voronoi's, in our DFT code", "nearest_atoms_of_the_replaced_atom_Å": {"Si": [2.39, 2.39, 2.4, 2.4]}, "by_charge": {"+1": {"nearest_atoms_Å": {"Si": [2.54, 2.57, 2.6, 2.74, 2.83, 3.14], "Ge": [2.75]}, "guest_off_its_site_Å": 1.65, "largest_move_of_a_host_atom_Å": 0.32, "the_cell's_moment_μB": 0, "highest_filled_orbital": {"eV": -0.3, "percent_on_the_guest": 8}, "lowest_empty_orbital": {"eV": 0.84, "percent_on_the_guest": 4}}, "0": {"nearest_atoms_Å": {"Si": [2.6, 2.61, 2.63, 2.63]}, "guest_off_its_site_Å": 0.34, "largest_move_of_a_host_atom_Å": 0.52, "the_cell's_moment_μB": 1, "moment_on_the_guest_μB": 0.22, "highest_filled_orbital": {"eV": -0.15, "percent_on_the_guest": 12}, "lowest_empty_orbital": {"eV": 0.57, "percent_on_the_guest": 15}}, "-1": {"nearest_atoms_Å": {"Si": [2.58, 2.58, 2.6, 2.6]}, "guest_off_its_site_Å": 0.07, "largest_move_of_a_host_atom_Å": 0.25, "the_cell's_moment_μB": 0, "highest_filled_orbital": {"eV": -0.04, "percent_on_the_guest": 14}, "lowest_empty_orbital": {"eV": 1.47, "percent_on_the_guest": 6}}}}, "DD-RSH-CAM": {"moments_and_shares": "Hirshfeld's and Voronoi's, in our DFT code", "nearest_atoms_of_the_replaced_atom_Å": {"Si": [2.39, 2.39, 2.4, 2.4]}, "by_charge": {"+1": {"nearest_atoms_Å": {"Si": [2.54, 2.57, 2.6, 2.74, 2.83, 3.13, 3.18], "Ge": [2.75]}, "guest_off_its_site_Å": 1.66, "largest_move_of_a_host_atom_Å": 0.35, "the_cell's_moment_μB": 0, "highest_filled_orbital": {"eV": -0.3, "percent_on_the_guest": 8}, "lowest_empty_orbital": {"eV": 0.83, "percent_on_the_guest": 4}}, "0": {"nearest_atoms_Å": {"Si": [2.6, 2.61, 2.62, 2.62]}, "guest_off_its_site_Å": 0.35, "largest_move_of_a_host_atom_Å": 0.52, "the_cell's_moment_μB": 1, "moment_on_the_guest_μB": 0.21, "highest_filled_orbital": {"eV": -0.13, "percent_on_the_guest": 12}, "lowest_empty_orbital": {"eV": 0.58, "percent_on_the_guest": 14}}, "-1": {"nearest_atoms_Å": {"Si": [2.58, 2.58, 2.6, 2.6]}, "guest_off_its_site_Å": 0.08, "largest_move_of_a_host_atom_Å": 0.26, "the_cell's_moment_μB": 0, "highest_filled_orbital": {"eV": -0.03, "percent_on_the_guest": 14}, "lowest_empty_orbital": {"eV": 1.38, "percent_on_the_guest": 6}}}}}, "structure": {"host": {"relaxed_in": "r²SCAN", "relaxed_by": "our DFT code", "cell": {"a": 3.886, "c": 5.493}, "sites": [["Ge", "1a", 0, 0, 0], ["Si", "1c", 0.5, 0.5, 0.5], ["Si", "2g", 0, 0.5, 0.2549]], "starting_structure": "an ordered model of a disordered alloy, made by putting other elements into a structure from the Materials Project or the Crystallography Open Database and relaxing it with the learned potential PET-OMat"}, "defect_in_r²SCAN": {"supercell_vectors_Å": [[-3.886, -7.771, -5.493], [3.886, -7.771, 5.493], [-7.771, 3.886, 5.493]], "the_16_nearest_atoms_from_the_guest_by_charge_Å": {"+1": [["Si", 1.98, 1.56, -0.43], ["Si", -2.07, 1.47, -0.46], ["Si", -0.08, -0.54, 2.54], ["Si", 1.96, -0.51, -1.85], ["Ge", -0.09, -2.58, 0.96], ["Si", -2.07, -0.57, -1.85], ["Si", 1.9, -2.47, -0.46], ["Si", -0.06, -0.58, -3.15], ["Si", -2.03, -2.53, -0.52], ["Si", -0.02, 3.0, 2.16], ["Si", 1.92, -0.59, 3.73], ["Ge", 3.92, 1.36, 0.91], ["Ge", -3.99, 1.34, 0.92], ["Si", -2.02, 3.33, -1.86], ["Si", 1.95, 3.38, -1.87], ["Si", -2.05, -0.63, 3.76]], "0": [["Si", -0.07, -2.3, 1.21], ["Si", -0.05, 2.26, 1.34], ["Si", 1.89, -0.1, -1.84], ["Si", -1.97, -0.12, -1.78], ["Si", 1.94, 1.88, 2.45], ["Si", -2.06, 1.86, 2.45], ["Si", 1.91, -2.09, 2.44], ["Ge", 3.79, -0.1, -0.35], ["Si", -2.04, -2.1, 2.44], ["Ge", -0.04, 3.81, -0.41], ["Ge", -3.92, -0.12, -0.39], ["Ge", -0.04, -4.02, -0.38], ["Si", 1.91, 1.84, -3.14], ["Si", -2.0, 1.82, -3.11], ["Si", 1.89, -0.11, 3.73], ["Si", 1.9, -2.06, -3.13]], "-1": [["Si", -0.02, 2.09, 1.52], ["Si", -0.03, -2.11, 1.5], ["Si", 2.03, -0.04, -1.63], ["Si", -2.05, -0.05, -1.62], ["Ge", -0.03, 3.83, -0.08], ["Ge", 3.83, -0.01, -0.05], ["Ge", -0.02, -3.88, -0.06], ["Si", 1.94, 1.98, 2.74], ["Si", -2.0, 1.95, 2.73], ["Ge", -3.9, -0.05, -0.12], ["Si", 1.93, -2.01, 2.74], ["Si", -2.0, -2.01, 2.73], ["Si", 1.94, 1.92, -2.88], ["Si", -2.01, 1.92, -2.86], ["Si", 1.95, -2.0, -2.88], ["Si", -2.01, -2.01, -2.87]]}}}, "notes": {"on all the methods": ["Charges from +1 to −2 were calculated, in a supercell of 48 atoms whose images lie 10.3 Å apart. There, at one mean-value k-point, away from Γ, VASP relaxed 53 defect structures with PBEsol, and then, with r²SCAN, the best at each charge that the defect held. A relaxation stops, often at its first step in the second functional, once it is predicted to gain under 4 meV more in the first or 8 meV in the second (16 after its first step), and that gain is counted. One that runs out of steps may have up to 50 meV left. The size correction (after Kumagai and Oba) uses a static permittivity of 12.4. Of the structures in PBEsol, 36 began from random distortions, at charges of +1, 0 and −1. Where PBEsol left other forms near the best there, the lowest few were relaxed in r²SCAN too. Last, three in PBEsol began from the best structure of a nearby charge. That stage found no clearly lower state that is counted. Since the first supercell's size can decide between close structures, three more of them, at charges of 0 and −1, were relaxed in r²SCAN in a larger one too. No clearly lower state came of that.", "Only the nearest neighbours are listed, so longer bonds may be left out.", "Every value leaves out spin–orbit coupling, which in r²SCAN narrows the host's gap by 0.04 eV (7%).", "The host was relaxed with its symmetry kept. On a coarser k-mesh that both codes took, VASP's gap with the supercell's PAW files differs from our DFT code's in HSE06 by +0.010 eV (+1.1%), and in DD-RSH-CAM by +0.031 eV (+3.5%).", "DD-RSH-CAM's share of exact exchange comes from the electronic permittivity in r²SCAN, and wasn't made self-consistent. Fitted to the screening in the random-phase approximation on r²SCAN's bands, its inverse range is 1.23 Å⁻¹.", "The search can still miss a lower structure. In 91 settled defects of a random sample, twelve further random starting structures at each charge that they held lowered the least energy at some Fermi level by over 0.1 eV in 11, in r²SCAN's first supercell. The median of those falls was 0.4 eV (17% of the gap), and the largest 1.9 eV. Counting unstable charges too, 27 of 424 states fell by over 0.1 eV. This record's values include no such further random structures.", "To scale any error here, 0.1 eV is 11% of this crystal's gap in HSE06. The tests and other runs of ours that the methods' notes cite mostly used earlier builds of the programs."], "on r²SCAN": ["Aligned by the mean electrostatic potential, HSE06's valence-band top lies 0.23 eV below r²SCAN's, and its conduction-band bottom 0.12 eV above r²SCAN's, whose gap is 0.57 eV with the supercell's settings. Unless it is said below, a deep level stays put while those edges move, so its depth changes by that edge's shift.", "With r²SCAN, VASP also relaxed the states that are stable or nearly so in a larger supercell, of 96 atoms whose images lie 13.5 Å apart, and corrected them likewise. That changed their energies by +0.35 eV at +1, +0.22 eV at 0 and +0.12 eV at −1. In that cell they and the perfect crystal were last relaxed with four k-points in place of one, which by itself changed their energies by up to 0.04 eV. The results include those changes, while the structures and the relaxation that follows a capture are the first cell's. Any other charge takes the change of the nearest one that was repeated. Counting from the valence-band top, the first cell alone gave (+1/0) at 0.31 eV; (0/−1) at 0.45 eV. A still larger cell might move (+1/0) and the formation energy by up to as much again, either way.", "At a charge of −1, it has 4 Si at 2.59 to 2.61 Å, where Ge had 4 Si at 2.39 Å. At a charge of 0, with one unpaired electron and 54% of the atoms' spin on one Sc and one Si, it has 4 Si at 2.60 to 2.66 Å, where Ge had 4 Si at 2.39 Å, and lies 0.4 Å off the site. At a charge of +1, it has 5 Si at 2.56 to 2.84 Å and 1 Ge at 2.75 Å, where Ge had 4 Si at 2.39 Å (of which 1 Si is now 3.70 Å away), and lies 1.6 Å off the site.", "These energies put the crystal 8 meV per atom above its competing phases of other formulas, which is within the functional's error, so it is taken as level with them, which narrows the chemical potentials' range or fixes them.", "At a charge of 0 the defect can capture an electron from the conduction-band bottom, which frees 0.57 eV. The atoms then move, by 3.0 amu^½ Å in mass-weighted distance, and give 0.19 eV to phonons, so the emission peaks at 0.38 eV. By the forces that set off that motion, the phonons' mean energy is 26 meV, and so the Huang–Rhys factor is 7.3. That makes the band 0.17 eV wide at half its height in the cold, and 0.24 eV at 300 K. The two states' parabolas cross 0.19 eV up, which is the classical barrier to capture without light. Any error in HSE06's gap passes into these energies. Stiff modes rule the phonons' mean energy, so the Huang–Rhys factor is a lower bound. In our tests of an earlier version of this method in GaN, emission peaks were 0.15 to 0.9 eV too low, or 4 to 26% of its gap.", "Where Sc has a partly filled d or f shell, its levels are less sure, since r²SCAN misplaces such a shell.", "The level (+1/0) lies inside r²SCAN's own valence band, and would leave the gap if it moved with that edge to HSE06's. The charge 0 is stable by only 0.09 eV, which is within this method's error, so it may not be stable at all.", "The chemical potentials rest on energies at 0 K in r²SCAN, by our DFT code, of the elements, the host and any competing phases, each relaxed within its symmetry and searched for lower magnetic states in small cells. Those phases were picked from lists of known and predicted crystals by earlier calculations and learned potentials' estimates, so one may have been missed. Unmeasured cells that seem to be only the host with a little of the guest weren't counted."], "on HSE06": ["Our DFT code then relaxed the perfect cell and three of the defect's structures in HSE06, on the same lattice. The perfect cell's atoms hardly moved. The valence-band top and the gap of 0.91 eV are HSE06's by our DFT code for the crystal's own cell, whose atoms were relaxed likewise, but on a k-mesh and with its symmetry kept. That narrowed the gap by 0.01 eV.", "At each structure's end our DFT code searched for a lower electronic state, with the net spin free. The atoms were held in that search, so it can miss a state that is lower only once they have moved. For the states that count it found none more than 0.03 eV lower.", "With r²SCAN, VASP also relaxed the states that are stable or nearly so in a larger supercell, of 96 atoms whose images lie 13.5 Å apart, and corrected them likewise. That changed their energies by +0.35 eV at +1, +0.22 eV at 0 and +0.12 eV at −1. In that cell they and the perfect crystal were last relaxed with four k-points in place of one, which by itself changed their energies by up to 0.04 eV. HSE06 wasn't run in that cell, and its energies at those charges are given the same changes. A still larger cell might move a level by up to as much again, either way. Any other charge takes the change of the nearest one that was repeated.", "As the Fermi level rises through the gap, the defect's charge goes from +1 to 0, then −1. (+1/0) lies 0.12 eV above the valence-band top and 0.79 eV below the conduction-band bottom. (0/−1) lies 0.25 eV above the valence-band top and 0.66 eV below the conduction-band bottom.", "Counting from the valence-band top, the study from r²SCAN's energies, in HSE06's gap of 0.92 eV on r²SCAN's structure, has (+1/0) at 0.18 eV; (0/−1) at 0.35 eV.", "At a charge of −1, it has 4 Si at 2.59 Å, where Ge had 4 Si at 2.39 Å. At a charge of 0, with one unpaired electron and 46% of the atoms' spin on one Si and one Sc, it has 4 Si at 2.60 to 2.63 Å, where Ge had 4 Si at 2.39 Å, and lies 0.3 Å off the site. At a charge of +1, it has 5 Si at 2.54 to 2.83 Å and 1 Ge at 2.75 Å, where Ge had 4 Si at 2.39 Å (of which 1 Si is now 3.73 Å away), and lies 1.6 Å off the site.", "The defect's own relaxation in HSE06 gained 0.01 eV at +1, 0.02 eV at 0 and 0.00 eV at −1.", "At a charge of 0 the defect can capture an electron from the conduction-band bottom, which frees 0.66 eV. The atoms then move, by 2.9 amu^½ Å in mass-weighted distance, and give 0.18 eV to phonons, so the emission peaks at 0.48 eV. By the forces that set off that motion, the phonons' mean energy is 27 meV, and so the Huang–Rhys factor is 6.8. That makes the band 0.17 eV wide at half its height in the cold, and 0.24 eV at 300 K. The two states' parabolas cross 0.31 eV up, which is the classical barrier to capture without light. Any error in HSE06's gap passes into these energies. Stiff modes rule the phonons' mean energy, so the Huang–Rhys factor is a lower bound. This hybrid's light, as it's calculated here, wasn't checked against measurement.", "Where Sc has a partly filled d or f shell, its levels are less sure, since its starting structures and spins come from semilocal functionals, and a hybrid too can misplace such a shell.", "The charge 0 is stable by only 0.07 eV, which is within this method's error, so it may not be stable at all."], "on DD-RSH-CAM": ["Our DFT code then relaxed the perfect cell and three of the defect's structures in DD-RSH-CAM, on the same lattice. The perfect cell's atoms hardly moved. The valence-band top and the gap of 0.86 eV are DD-RSH-CAM's by our DFT code for the crystal's own cell, whose atoms were relaxed likewise, but on a k-mesh and with its symmetry kept. That narrowed the gap by 0.03 eV. DD-RSH-CAM's share of exact exchange falls from 100% at short range to 8% at long range, which is the inverse of the crystal's electronic permittivity, and is half way between at 0.4 Å.", "At each structure's end our DFT code searched for a lower electronic state, with the net spin free. The atoms were held in that search, so it can miss a state that is lower only once they have moved. For the states that count it found none more than 0.03 eV lower.", "With r²SCAN, VASP also relaxed the states that are stable or nearly so in a larger supercell, of 96 atoms whose images lie 13.5 Å apart, and corrected them likewise. That changed their energies by +0.35 eV at +1, +0.22 eV at 0 and +0.12 eV at −1. In that cell they and the perfect crystal were last relaxed with four k-points in place of one, which by itself changed their energies by up to 0.04 eV. DD-RSH-CAM wasn't run in that cell, and its energies at those charges are given the same changes. A still larger cell might move a level by up to as much again, either way. Any other charge takes the change of the nearest one that was repeated.", "As the Fermi level rises through the gap, the defect's charge goes from +1 to 0, then −1. (+1/0) lies 0.19 eV above the valence-band top and 0.68 eV below the conduction-band bottom. (0/−1) lies 0.27 eV above the valence-band top and 0.59 eV below the conduction-band bottom.", "Counting from the valence-band top, the study from r²SCAN's energies, in HSE06's gap of 0.9 eV, has (+1/0) at 0.18 eV; (0/−1) at 0.35 eV. That puts (+1/0) 0.75 eV and (0/−1) 0.57 eV below HSE06's conduction-band bottom.", "At a charge of −1, it has 4 Si at 2.59 Å, where Ge had 4 Si at 2.39 Å. At a charge of 0, with one unpaired electron and 52% of the atoms' spin on two Si and one Sc, it has 4 Si at 2.61 Å, where Ge had 4 Si at 2.39 Å, and lies 0.4 Å off the site. At a charge of +1, it has 5 Si at 2.54 to 2.83 Å and 1 Ge at 2.75 Å, where Ge had 4 Si at 2.39 Å (of which 1 Si is now 3.71 Å away), and lies 1.7 Å off the site.", "The defect's own relaxation in DD-RSH-CAM gained 0.01 eV at +1, 0.02 eV at 0 and 0.00 eV at −1.", "At a charge of 0 the defect can capture an electron from the conduction-band bottom, which frees 0.59 eV. The atoms then move, by 2.9 amu^½ Å in mass-weighted distance, and give 0.17 eV to phonons, so the emission peaks at 0.42 eV. By the forces that set off that motion, the phonons' mean energy is 26 meV, and so the Huang–Rhys factor is 6.4. That makes the band 0.16 eV wide at half its height in the cold, and 0.23 eV at 300 K. The two states' parabolas cross 0.26 eV up, which is the classical barrier to capture without light. Any error in DD-RSH-CAM's gap passes into these energies. Stiff modes rule the phonons' mean energy, so the Huang–Rhys factor is a lower bound. This hybrid's light, as it's calculated here, wasn't checked against measurement.", "Where Sc has a partly filled d or f shell, its levels are less sure, since its starting structures and spins come from semilocal functionals, and a hybrid too can misplace such a shell.", "The charge 0 is stable by only 0.04 eV, which is within this method's error, so it may not be stable at all."]}, "run_times": ["HSE06 single point, with a search for lower states, in our DFT code, 2 runs (48 atoms): 39 to 65 s each on 8 vCPUs (AMD EPYC).", "HSE06 relaxation, with a search for lower states, in our DFT code, 4 runs (48 atoms): 29 to 184 s each on 8 vCPUs (AMD EPYC, Intel Xeon).", "HSE06 band edges of the host in our DFT code (4 atoms): 4 s on 16 vCPUs (AMD EPYC).", "HSE06 relaxation of the host's own cell in our DFT code (4 atoms): 11 s on 8 vCPUs (Intel Xeon).", "HSE06 band edges of the host in our DFT code (4 atoms): 14 s on 8 vCPUs (Intel Xeon).", "DD-RSH-CAM single point, with a search for lower states, in our DFT code, 2 runs (48 atoms): 45 to 68 s each on 8 vCPUs (AMD EPYC).", "DD-RSH-CAM relaxation, with a search for lower states, in our DFT code, 4 runs (48 atoms): 33 to 1,547 s each on 8 vCPUs (AMD EPYC, Intel Xeon).", "DD-RSH-CAM band edges of the host in our DFT code (4 atoms): 4 s on 16 vCPUs (AMD EPYC).", "DD-RSH-CAM relaxation of the host's own cell in our DFT code (4 atoms): 11 s on 8 vCPUs (AMD EPYC).", "DD-RSH-CAM band edges of the host in our DFT code (4 atoms): 12 s on 8 vCPUs (Intel Xeon).", "HSE06 single point of a reference in our DFT code, 2 runs (2 atoms): 16 to 18 s each on 8 vCPUs (AMD EPYC).", "r²SCAN single point, with a search for lower states, in our DFT code, 4 runs (48 atoms): 25 to 111 s each on 8 vCPUs (AMD EPYC, Intel Xeon).", "r²SCAN single point of a reference in our DFT code, 2 runs (2 atoms): 4 to 7 s each on 8 vCPUs (AMD EPYC)."]}